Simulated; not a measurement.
{"formula": "Sc6MnIn2", "space_group": "P-62m", "property": "magnetic ground state among collinear orders", "method": {"name": "r²SCAN", "program": "dft", "known_error": "On metals of V to Ni other than oxides and halides in our tests, it told rightly whether a magnet has a net moment or is an antiferromagnet in 82 of 96, made strong magnets' net moments 14% too large on average, and gave moments to 13 of 22 that have no magnetic order. Its competing phases and elements may have used any of our builds. Put on one zero, their energies agreed within 0.13 meV per atom in nine of ten, but about one magnetic run in fifty ended in another state."}, "notes": ["The moments are spins alone, and a site's is that within a sphere whose radius is about 0.4 of its atom's shortest bond.", "A label such as Sc1 counts that element's sites, in the structure's order.", "The polarisation is averaged over about 0.1 eV.", "Moments that are too large can reverse the polarisation's sign, as they do in iron.", "In our tests r²SCAN made most magnetic metals' net moments too large, a few by over half. A weak moment can be several times too large, and even a large one may not be real."], "caution": "Some of these results are doubtful; see the notes after them.", "structure": {"cell": {"a": 8.194, "c": 3.553}, "sites": [["Sc", "3f", 0.3859, 0, 0], ["Sc", "3g", 0.7446, 0, 0.5], ["Mn", "1a", 0, 0, 0], ["In", "2d", "1/3", "2/3", 0.5]], "relaxed_in": "r²SCAN", "starting_structure": "a calculated one from the Alexandria database"}, "values": {"magnetic_order": "ferrimagnetic", "kind_of_order_is_decided_in_this_method": true, "net_moment_μB_per_formula_unit": 0.06, "magnetisation_T": 0.003, "site_moments_μB": {"Sc1": 0.4, "Sc2": 0.3, "Mn": -3.65, "In": -0.05}, "spin_polarisation_at_fermi_level_percent": 65, "list_of_orders": [{"order": "parallel spins on Mn", "energy_meV_per_magnetic_atom": 0}, {"order": "spins opposed in none of the Mn–Mn pairs at 3.55 Å and 1/3 at 8.19 Å", "energy_meV_per_magnetic_atom": 41}, {"order": "spins opposed in none of the Mn–Mn pairs at 3.55 Å and 2/3 at 8.19 Å", "energy_meV_per_magnetic_atom": 88}, {"order": "spins opposed in half of the Mn–Mn pairs at 3.55 Å and none at 8.19 Å", "energy_meV_per_magnetic_atom": 143}, {"order": "spins opposed in all of the Mn–Mn pairs at 3.55 Å and none at 8.19 Å", "energy_meV_per_magnetic_atom": 292}]}, "ground_state": {"method": "r²SCAN", "program": "dft", "energy_above_hull_meV_per_atom": 44}, "notes_on_the_results": {"notes": ["By their coarse meshes of k-points, the list's energies can be several meV off.", "The sites' moments are largely cancelled by an opposed spin that is spread over the other atoms and between them.", "This is the lowest state found from eight collinear starts. The list's distances and energies, per Mn, are from rougher runs with fewer k-points, on the structure relaxed from parallel spins. With the two compared states relaxed and with the full k-points, the best other state of short period whose large spins aren't parallel (spins opposed in none of the pairs at 3.55 Å and 2/3 at 8.19 Å) lies 84 meV per Mn higher. An order that turns over less often, as with two layers up and two down, or unevenly, as with one spin in four, lies closer to parallel spins, at +41 meV per Mn with the full k-points, but isn't counted as the best other state. The list leaves out further states, from +192 up."]}}